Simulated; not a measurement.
{"formula": "Mo2O3F", "space_group": "Cmcm", "property": "Bader charges", "method": {"name": "r²SCAN+U (U = 2.7 eV on Mo), with Bader's analysis of the density", "program": "our DFT code", "known_error": "In our tests on over 100 crystals, our DFT code's and VASP's mean charges of an element differed by 0.01 e in the median, and by about 0.3 e at most, in perchlorates, where our DFT code's match a calculation with all the electrons."}, "notes": ["Sites are numbered by element in the order of the structure's list, and are given only where an element's atoms differ by 0.05 e or more.", "A Bader charge is not an oxidation state: in a salt it's usually smaller, and in an alloy it also counts how the atoms share the space.", "Our own script averages the atoms' charges, and gives any maximum of the density on a bond between two like atoms of a non-metal or metalloid to those atoms.", "Electrons between the atoms, as in an electride, count as an atom's unless the density has a maximum there.", "The remaining notes are on the crystal's structure and ground state.", "In r²SCAN+U, our DFT code puts Mo₂O₃, of which our lists have no measured sample, 0.2 eV per Mo below a mixture of Mo and MoO₂, with the metal at its fitted energy. VASP, whose U acts on other orbitals, puts it 0.1 eV above. So the energy of a reaction in which trivalent Mo changes its valence is unsure by a few tenths of an eV per Mo, which can bear on the energy above the hull.", "r²SCAN+U can choose the wrong magnetic order, or give one to a crystal that really has none."], "caution": "The crystal's structure or ground state is in some doubt; see the notes after the results.", "values": {"mean_charges_e": {"Mo": 2.2, "O": -1.21, "F": -0.77}, "charges_of_unlike_sites_e": {"Mo1": 2.27, "Mo2": 2.14}, "mean_basin_volumes_Å3": {"Mo": 11.9, "O": 12.7, "F": 11.6}}, "structure": {"cell": {"a": 6.575, "b": 6.873, "c": 6.508}, "sites": [["Mo", "4a", 0, 0, 0], ["Mo", "4c", 0, 0.4738, 0.25], ["O", "4c", 0, 0.1799, 0.25], ["O", "8e", 0.3042, 0, 0], ["F", "4c", 0, 0.7988, 0.25]], "relaxed_in": "r²SCAN+U (U = 2.7 eV on Mo)", "starting_structure": "a calculated one from the Alexandria database"}, "ground_state": {"method": "r²SCAN+U", "program": "our DFT code", "energy_above_hull_meV_per_atom": 42, "magnetic_order": "ferromagnetic"}, "notes_on_the_results": {"notes": ["The remaining notes are on the crystal's structure and ground state.", "A U works against bonds between atoms of Mo or W, and favours moments in their place. In this crystal, atoms of Mo or W have moments, and their polyhedra share edges or faces. Not all such neighbours really bond. But if these do, their moments, their couplings and the gap may be false, and a form with shorter bonds may be more stable. An oxide may also seem much more stable than it is: of 36 with such moments, the U lowered the energy above the hull in 28, and by over 100 meV per atom in 11.", "The crystal comes out as a metal with its U, which suits insulators: a U favours moments, and an order of charges or orbitals that would open a gap can be missed."]}, "run_times": {"this_property": ["Our DFT code, r²SCAN+U single point with Bader charges (12 atoms, 640 k-points, spin-polarised): 38 s on 16 vCPUs (AMD EPYC)."]}}